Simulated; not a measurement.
{"formula": "CdZnSi2P4", "space_group": "I-4", "property": "effective masses", "method": {"name": "r²SCAN without spin–orbit coupling or phonons, as the bare bands' conductivity masses, averaged over each edge's carriers at 300 K", "program": "The DFT code and BoltzTraP2 26.3.1", "known_error": "In our tests against HSE06 with spin–orbit coupling, r²SCAN's mean masses were 8% off for the electrons of 12 semiconductors and 13% off for the holes of nine, which were mostly too light."}, "notes": ["A carrier's mass is the harmonic mean over directions.", "The distance to the next band is the least at one k-point, among the states within 0.1 eV of the edge.", "The remaining notes are on the crystal's structure and ground state.", "The gap in r²SCAN is typically 20 to 30% too narrow, by our tests."], "structure": {"cell": {"a": 5.526, "c": 10.512}, "sites": [["Cd", "2a", 0, 0, 0], ["Zn", "2c", 0, 0.5, 0.25], ["Si", "2b", 0, 0, 0.5], ["Si", "2d", 0, 0.5, 0.75], ["P", "8g", 0.2184, 0.2384, 0.6304]], "relaxed_in": "r²SCAN", "starting_structure": "a calculated one from the Open Quantum Materials Database"}, "values": {"electron_mass_mₑ": 0.43, "electron_masses_by_direction_mₑ": {"in the ab plane": 0.34, "along c": 0.95}, "electron_density_of_states_mass_mₑ": 0.52, "effective_density_of_conduction_states_at_300_K_per_cm3": 9.5e+18, "conduction_bottom_at": "Γ", "distance_to_the_next_conduction_band_eV": 0.46, "hole_mass_mₑ": 0.57, "hole_masses_by_direction_mₑ": {"in the ab plane": 0.61, "along c": 0.51}, "hole_density_of_states_mass_mₑ": 0.83, "effective_density_of_valence_states_at_300_K_per_cm3": 1.9e+19, "valence_top_at": "Γ", "distance_to_the_next_valence_band_eV": 0.04}, "ground_state": {"method": "r²SCAN", "program": "dft", "energy_above_hull_meV_per_atom": 14, "magnetic_order": "none"}, "run_times": {"this_property": ["r²SCAN single point with band energies, 2 runs (8 atoms, 4×4×4 k-mesh): 8 s (bands at 67 k-points) and 12 s (bands at 93 k-points) on 4 vCPUs (AMD EPYC).", "r²SCAN single point with band energies, 4 runs (8 atoms, 4×4×4 k-mesh): from 7 s (bands at 265 k-points) to 15 s (bands at 320 k-points) on 16 vCPUs (AMD EPYC), summing to 45 s.", "BoltzTraP2, band interpolation and Boltzmann transport (8 atoms, 6 bands, 691 irreducible k-points): 34 s on 4 vCPUs (Intel Xeon).", "Together these used 16 vCPU-minutes."]}}